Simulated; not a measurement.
{"formula": "Cu2In2TeS3", "space_group": "C2", "property": "point defect", "of": {"defect": "Mg on Cu's site"}, "method": {"name": "HSE06 supercell at one k-point, with the atoms held where r²SCAN left them after a search in PBEsol, and corrected for its size", "program": "VASP 6.6.1, with our DFT code for the band gap and the permittivities, and pydefect 0.10.1 for the correction"}, "notes": ["Only the nearest neighbours are listed, so longer bonds may be left out.", "A shallow level's depth isn't the hybrid's own, since the model takes its mass and permittivity from the study in r²SCAN.", "The remaining notes are on the crystal's structure and ground state.", "r²SCAN puts Cu's and Ag's filled d levels too high, so such a compound's gap is typically 0.6 to 1.1 eV too narrow, and can close."], "caution": "Some of these results are doubtful; see the notes after them.", "values": {"host_band_gap_eV": 1.04, "stable_charges": [1, 0], "transition_levels": [{"charges": "+1/0", "above_valence_band_eV": 1.03, "below_conduction_band_eV": 0.01, "kind": "shallow donor"}]}, "structure": {"cell": {"a": 12.778, "b": 5.715, "c": 5.678, "beta": 116.22}, "sites": [["Cu", "4c", 0.1382, 0, 0.415], ["In", "4c", 0.1297, 0.4597, 0.8648], ["Te", "2a", 0, 0.7695, 0], ["S", "2b", 0, 0.1974, 0.5], ["S", "4c", 0.2498, 0.7282, 0.7255]], "relaxed_in": "r²SCAN", "starting_structure": "a calculated one from the Open Quantum Materials Database"}, "ground_state": {"method": "r²SCAN", "program": "our DFT code", "energy_above_hull_meV_per_atom": 29, "magnetic_order": "none"}, "notes_on_the_results": {"notes": ["Charges from +1 to −1 were calculated, in a supercell of 48 atoms whose images lie 10.7 Å apart. There, at one mean-value k-point, away from Γ, VASP relaxed eleven defect structures with PBEsol, and then, with r²SCAN, the best at each charge that the defect held. A relaxation stops, often at its first step in the second functional, once it is predicted to gain under 4 meV more in the first or 8 meV in the second, and that gain is counted. One that runs out of steps may have up to 50 meV left. The size correction (after Kumagai and Oba) uses a static permittivity of 11.4 to 12.5 by axis, from our DFT code's perturbation theory with r²SCAN. That functional gives this crystal a direct gap of only 0.34 eV, so the permittivity is a rough one, from a coarse k-mesh that avoids the points of high symmetry.", "VASP then ran HSE06 on two of the defect's structures and on the perfect cell, with the atoms held. Those are the states that were stable in r²SCAN or might become so, and the hybrid hasn't tested any other charge. The valence-band top is the perfect cell's highest level, moved by r²SCAN's step from its k-point to the true top, and the gap of 1.0 eV is HSE06's by our DFT code. These values leave out spin–orbit coupling, which narrows the ground state's gap by 0.02 eV.", "As the Fermi level rises through the gap, the defect's charge goes from +1 to 0. (+1/0) is shallow: no deeper state of its electron was found, and a hydrogen-like model with a calculated band mass of 0.11 free-electron masses binds it by roughly 0.01 eV. No negative state was found to be stable in the gap.", "Counting from the valence-band top, the study from r²SCAN's energies, in the same gap, has (+1/0) shallow, about 0.01 eV from the conduction-band bottom by a hydrogen-like model.", "At a charge of +1, it has 3 S at 2.44 Å and 1 Te at 2.70 Å, where Cu had 3 S at 2.32 Å and 1 Te at 2.59 Å.", "In HSE06 some of the charge is in a band at a charge of 0, so that state is left out.", "At a charge of −1 the extra electrons spread widely from each of the search's usual starting structures that settled in PBEsol, whose conduction band lies too low. So four distorted starting structures were relaxed again at a k-point where that band lies 0.47 eV higher. The lowest structure that kept those electrons localised was relaxed in r²SCAN at the usual k-point, and kept them there too.", "These further numbers aren't settled. A state at a charge of 0 isn't counted, since some of the charge is in a band. If it is counted, then by HSE06's own states, at +1 and 0, (+1/0) lies 0.65 eV inside the conduction band. The energy of so spread an electron depends on the cell. At its one k-point, the perfect crystal's lowest empty level lies 0.88 eV above the conduction-band bottom, and the electron gains up to 0.12 eV by exchange with itself."], "on_the_method": {"known_error": "Twenty donors' levels were 0.13 eV from measured ones on average, but the eight deeper than 0.1 eV were 0.3 off and the worst 1.2."}}, "run_times": {"this_property": ["Our DFT code, r²SCAN single point (8 atoms, 48 k-points): 7 s on 4 vCPUs (Intel Xeon 6975P-C).", "Our DFT code, HSE06 single point (8 atoms, 75 k-points): 71 s on 16 vCPUs (AMD EPYC).", "Our DFT code, r²SCAN single point with band energies (8 atoms, 5×5×5 k-mesh, bands at 4 k-points): 12 s on 4 vCPUs (AMD EPYC).", "Our DFT code, r²SCAN DFPT permittivity and Born charges with their ground state (8 atoms, 48 k-points): 5.6 min on 4 vCPUs (Intel Xeon 6975P-C).", "Our DFT code, r²SCAN DFPT Γ-point phonons with their ground state (8 atoms, 48 k-points): 58 min on 4 vCPUs (Intel Xeon 6975P-C).", "pydefect, finite-size charge corrections, 12 runs: 2 to 3 s each on 4 vCPUs, summing to 30 s.", "Its runs, timed or not, include those on the perfect crystal, and the semilocal search for the defect's structures."]}}